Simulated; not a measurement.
{"formula": "Ca2MgPd3Ge4", "space_group": "P-4m2", "property": "optical response and colour of a metal", "method": {"name": "r²SCAN", "program": "dft", "known_error": "In our tests on 21 metals, its reflectance near 633 nm missed the measured one by 4 percentage points in the median, but by 19 to 28 in copper, TiN and AuAl₂, and in an earlier test by 38 in VN."}, "notes": ["The spectrum is that of independent particles, without local fields or spin–orbit coupling. The free electrons' damping isn't calculated, but taken as 0.1 eV. The transitions between bands are smeared by 0.1 eV, and their lifetimes, which would smooth peaks and dips, are left out.", "A reflectance is a flat surface's at normal incidence, and the colour is that of its mirror reflection in daylight. They and ε are means over polarisations. The film is free-standing and has that mean ε, and the sunlight is AM1.5G. The sphere is far smaller than the wavelength, and a value for a range is a mean over photon energy. The dip is the lowest clear local minimum from 390 to 750 nm, and its place is only rough.", "The lowest plasmon is taken as the first energy at which ε₁ rises through zero with an ε₂ under 2, or under 5 if that zero is sharp. The strongest peak of energy loss can lie far higher. Over 8 eV ε₁ often grazes zero, so the plasmon can be many eV wide, and another zero could have counted. Its energy hasn't been tested against measurement."], "structure": {"cell": {"a": 4.223, "c": 10.85}, "sites": [["Ca", "2g", 0, 0.5, 0.2553], ["Mg", "1a", 0, 0, 0], ["Pd", "1b", 0.5, 0.5, 0], ["Pd", "2g", 0, 0.5, 0.6266], ["Ge", "1c", 0.5, 0.5, 0.5], ["Ge", "1d", 0, 0, 0.5], ["Ge", "2g", 0, 0.5, 0.8539]], "relaxed_in": "r²SCAN", "starting_structure": "a calculated one from the Alexandria database"}, "values": {"unscreened_plasma_energy_of_free_electrons_eV": 5.2, "least_unscreened_plasma_energy_over_polarisations_eV": 4.26, "polarisation_of_plasmon_and_onset": "across c", "lowest_plasmon_eV": 13.64, "interband_onset_eV": null, "reflectance_percent": {"450 nm": 32, "550 nm": 63, "633 nm": 72, "650 nm": 72}, "permittivity_at_633_nm": {"ε1": -11, "ε2": 8.7}, "dip_in_reflectance": {"wavelength_nm": 420, "reflectance_percent": 26}, "interband_ε2": {"0.5 eV": 78, "0.75 eV": 40, "1 eV": 27, "1.25 eV": 22, "1.5 eV": 17, "2 eV": 7.8, "3 eV": 5.3, "5 eV": 6.3}, "plasmonic_quality_−ε1/ε2_at_633_nm": 1.3, "colour_CIELAB": {"L*": 83, "a*": -3, "b*": 29, "C*": 29}, "sunlight_absorbed_by_an_opaque_piece_percent": 33, "daylight_through_a_10_nm_film_percent": 49, "width_of_hyperbolic_range_eV": 0.0, "absorption_of_a_small_sphere_in_water_um2_per_um3": {"400 to 700 nm": 34, "700 to 1350 nm": 4.6}, "mean_interband_ε2_from_800_to_2500_nm": 32}, "ground_state": {"method": "r²SCAN", "program": "dft", "energy_above_hull_meV_per_atom": 68, "magnetic_order": "none"}, "notes_on_the_results": {"notes": ["The free electrons' plasma energy is 5.20 eV (5.6 across c and 4.3 along c). The plasmon is given for light polarised across c, where the crystal conducts best. That polarisation's ε₁ first rises through zero at 2.77 eV, but with an ε₂ of 5.1 that is too damped to count as a plasmon. The lowest zero that is sharp, or has little loss, is the plasmon at 13.64 eV. By axis, the lowest plasmons are: none under 8 eV (a zero at 2.77 eV is too damped) across c and 2.81 eV along c.", "Up to 8 eV, the mean ε₂ of the transitions between bands has a local peak of 9.0 at 3.5 eV. For light polarised across c, the ε₂ of the transitions between bands is already over 1 at 0.3 eV, the lowest energy that is looked at, so no onset is given. A clear window, in which it stays under 1 just above the plasmon, is looked for only where the plasmon lies under 5 eV.", "At 633 nm, depending on the polarisation, it reflects 71% across c and 74% along c, a contrast of 3 points.", "Between 0.5 and 5 eV, a small sphere of it in water absorbs with its most prominent peak at 2.62 eV, where its cross-section for each volume is 62 μm² per μm³ and ε is −3.4 + 3.1i for the polarisation that absorbs most. The sphere's plasmon needs ε₁ near −3.5 and a small ε₂.", "From 4.64 eV to 5.21 eV, ε₁ is negative for one polarisation and positive for another, and that is the widest of several such stretches. But to count as hyperbolic it has to be larger in size than ε₂ in both, and no such range is 0.05 eV wide. Within that stretch it comes nearest at 4.80 eV, where ε is 0.28 + 6.3i across c and −1.8 + 7.7i along c."]}, "run_times": {"this_property": ["r²SCAN single point with independent-particle optics (10 atoms, 300 k-points, 75-point k-mesh for the optics, 155 bands, k·p interpolation between the k-points): 98 s on 4 vCPUs (AMD EPYC)."]}}